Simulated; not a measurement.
{"formula": "CuBO2", "space_group": "I-42d", "property": "large polarons", "method": {"name": "r²SCAN, by Fröhlich's model and Feynman's solution of it, from the band masses, the Born charges and the vibrations at Γ", "program": "dft", "known_error": "In our tests on six simple semiconductors and halides, the electrons' coupling lay within 20% of the value that follows from measurements in five (listed by Devreese, arXiv:cond-mat/0004497) and was half of it in CuCl (whose measured phonon we took from memory), and holes, edges of d or f bands and compounds of Pb, Bi or Po weren't tested."}, "notes": ["Masses are in electron masses, at the polar phonons' energy from each band edge, and α is the Fröhlich coupling. The model leaves out short-range forces, which can trap a carrier whatever its α.", "Here k is in the reciprocal vectors of the cell that is given.", "The remaining notes are on the crystal's structure and ground state.", "r²SCAN binds monovalent Cu in oxides too weakly against divalent Cu and the metal, by about 0.1 eV for each Cu atom in our test against measurement. So it makes Cu₂O unstable against CuO and Cu, though the real one is stable.", "r²SCAN puts Cu's and Ag's filled d levels too high, so such a compound's gap is typically 0.8 to 1.5 eV too narrow, and can close."], "caution": "Some of these results are doubtful; see the notes after them.", "values": {"electron_frohlich_coupling": 1.35, "electron_polaron_binding_meV": 113, "electron_polaron_mass_m_e": 0.68, "hole_frohlich_coupling": 5.38, "hole_polaron_binding_meV": null, "hole_polaron_mass_m_e": null, "mean_longitudinal_polar_phonon_meV": 82}, "structure": {"cell": {"a": 4.326, "c": 6.856}, "sites": [["Cu", "4a", 0, 0, 0], ["B", "4b", 0, 0, 0.5], ["O", "8d", 0.3694, 0.25, 0.125]], "relaxed_in": "r²SCAN", "starting_structure": "a guess, made by putting other elements into a known structure and scaling its cell"}, "ground_state": {"method": "r²SCAN", "program": "dft", "energy_above_hull_meV_per_atom": 232, "magnetic_order": "none"}, "notes_on_the_results": {"notes": ["ε∞ is 4.32 and ε₀ is 10.3, and 1/ε∞ − 1/ε₀, as a mean over directions, is 0.135. The longitudinal polar modes that screen most lie between 29 and 132 meV. One mean stands for them only roughly.", "Electrons, at Γ: the conductivity mass is 0.54, and α uses ⟨√m⟩² = 0.54. Summed over the polar modes, α is 1.35, and with a mean phonon of 82 meV the length √(ħ/2mω) is 9.3 Å. The polaron is bound by 113 meV, and its mass is 0.68.", "Holes, at a point near k = (0.51, 0, 0.01): the conductivity mass is 7.2, and α uses ⟨√m⟩² = 8.4. Summed over the polar modes, α is 5.38, and with a mean phonon of 82 meV the length √(ħ/2mω) is 2.4 Å. The polaron is bound by 476 meV, and its mass is 56. With the band's anisotropy, the coupling is taken to add to the polaron's mass as α = 6.18 would in a round band. By direction and band, the masses run from about 4.9 to 31 or more, so one mass stands for them only roughly. The polaron's binding and mass count as no value, and α is rough, since the length is too short for a model that treats the crystal as a continuum.", "With so narrow a calculated gap, ε∞ and a light band's mass can be far off, and the polarons' values with them."]}, "run_times": {"this_property": ["r²SCAN DFPT Γ-point phonons, permittivity and Born charges with their ground state (8 atoms, 7×7×7 k-mesh, further k-points of its own for the field's response): 22 s on 16 vCPUs (AMD EPYC).", "r²SCAN single point with band energies, 2 runs (8 atoms, 128 k-points): 13 s (bands at 49 k-points) and 19 s (bands at 197 k-points) on 4 vCPUs (AMD EPYC).", "Together these used 8.0 vCPU-minutes."]}}